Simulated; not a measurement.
{"formula": "Ca7SnN6", "space_group": "Ibam", "property": "effective masses", "method": {"name": "r²SCAN without spin–orbit coupling or phonons, as the bare bands' conductivity masses, averaged over each edge's carriers at 300 K", "program": "The DFT code and BoltzTraP2 26.3.1", "known_error": "We have no test on bands as narrow as its holes', whose masses depend strongly on the functional, and whose real carriers often hop as small polarons, while in our tests the electrons' masses of 12 semiconductors were 8% off HSE06's."}, "notes": ["A carrier's mass is the harmonic mean over directions.", "The distance to the next band is the least at one k-point, among the states within 0.1 eV of the edge.", "Coordinates of k are in the reciprocal axes of the conventional cell.", "The remaining notes are on the crystal's structure and ground state.", "The gap in r²SCAN is typically 20 to 30% too narrow, by our tests."], "values": {"electron_mass_mₑ": 0.32, "electron_masses_by_direction_mₑ": {"along a": 0.29, "along b": 0.34, "along c": 0.35}, "electron_density_of_states_mass_mₑ": 0.31, "effective_density_of_conduction_states_at_300_K_per_cm3": 4.4e+18, "conduction_bottom_at": "Γ", "distance_to_the_next_conduction_band_eV": 1.33, "hole_mass_mₑ": 3.5, "hole_masses_by_direction_mₑ": {"along a": 2.2, "along c": 2.8, "along b": 19}, "hole_density_of_states_mass_mₑ": 6.5, "effective_density_of_valence_states_at_300_K_per_cm3": 4.2e+20, "valence_top_at": "near k = (0.44, 0, 0)", "distance_to_the_next_valence_band_eV": 0.0}, "structure": {"cell": {"a": 6.338, "b": 11.767, "c": 12.668}, "sites": [["Ca", "4a", 0, 0, 0.25], ["Ca", "8j", 0.215, 0.0479, 0], ["Ca", "16k", 0.1215, 0.2773, 0.1268], ["Sn", "4b", 0.5, 0, 0.25], ["N", "8j", 0.1215, 0.848, 0], ["N", "16k", 0.2023, 0.3858, 0.3232]], "relaxed_in": "r²SCAN", "starting_structure": "a calculated one from the Materials Project"}, "ground_state": {"method": "r²SCAN", "program": "dft", "energy_above_hull_meV_per_atom": 32, "magnetic_order": "none"}, "run_times": {"this_property": ["r²SCAN single point with band energies, 6 runs (28 atoms, 24 k-points): from 11 s (bands at 31 k-points) to 47 s (bands at 320 k-points) on 16 vCPUs (AMD EPYC), summing to 3.0 min.", "r²SCAN single point with band energies (28 atoms, 24 k-points, bands at 1 k-point): 16 s on 4 vCPUs (AMD EPYC).", "BoltzTraP2, band interpolation and Boltzmann transport (28 atoms, 12 bands, 532 irreducible k-points): 14 s on 4 vCPUs (AMD EPYC).", "Together these used 50 vCPU-minutes."]}}